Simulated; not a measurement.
{"film": "amorphous In–Zn oxide (In:Zn = 1:1)", "defect": "one added H", "method": "Plane-wave PAW DFT in VASP 6.6.1, with the potentials In_d, Ga_d_GW, Zn, O and H, at 450 eV, in a periodic amorphous cell of about 72 metal atoms, made self-consistent at the one k-point (¼, ¼, ¼). Each run begins with a rough one in PBEsol, which in a charged cell gives a BRMIX warning, as it starts from neutral atoms. Every run is a single point at a structure that r²SCAN relaxed in our DFT code, in a cell that a learned potential had quenched. A defect's structure is a minimum from a search about one site. It needn't be the lowest there, nor its charge the stable one. The cell has one defect for about 100 O, and a uniform background cancels any charge. Its O are matched to the perfect film's by the least movement, which also names any vacant site, and a distance from the defect is from the nearest of that site and its H. The O K edge is the absorption of X-rays by one O's 1s electron, in the dipole approximation, as the mean of three polarisations. The cell is made self-consistent, without spin, with a whole 1s electron or half of one taken from that O and from the cell, in the meta-GGA r²SCAN or LAK. With that density held, the empty levels are found at four special k-points. A line's energy is its level, plus the cost in total energy of the whole hole in the same functional, plus one constant for each method, which puts crystalline ZnO's highest peak at 537.6 eV, the median of seven published spectra, which span 1.1 eV. Lines are Gaussians, 1 eV wide at half height, and there are no vibrations or excitations of a second electron. Everything is for 528 to 548 eV. The edge is where the cross-section first reaches 0.25 Mb, the mean energy is weighted by it, and a peak is a maximum that stands out by 3% of the highest. An initial-state shift is the depth of r²SCAN's 1s level with no hole, less the mean in the perfect cell. For that, the levels of the half of the atoms that lie furthest from the defect are aligned with the perfect cell's. The O is the hydroxyl's, or at a vacancy the one within 4 Å whose level the vacancy changes most, up or down. It's compared with the O at the same site of the perfect film. A film's spectrum would be the mean over all its O. The initial-state shifts aren't corrected for the charged defect's periodic images or background. In, Ga and Zn count as bonded to O within 2.65, 2.35 and 2.5 Å, and to H within 2.45, 2.2 and 2.25, and H to O within 1.3.", "film's_making": "The film is modelled by 7 cubic, periodic and stoichiometric cells of 162 atoms, with no surface and no hydrogen of their own. A learned potential cooled each from a melt, at 10 K/ps from 1,900 to 700 K, at no pressure. 5 more of this film's cells were dropped for beginning to crystallise. r²SCAN relaxed the cells to zero pressure, though a cube keeps a shear stress of about 1 GPa, and aged them: it put a vacancy (neutral, and +2) or a proton at each O, or a hydride beside each metal atom, relaxed, undid that and relaxed again, and kept any form that was over 0.04 eV lower with no O–O or metal–metal bond. A wider search can still find lower ones. A sputtered or ALD film isn't made so, and its structure may differ.", "known_errors": "At three sites in r²SCAN with a whole hole, a 3×3×3 mesh in place of the four k-points changed the cross-section by 1% on average, and moved the edge and peaks by at most 0.1 eV, though a faint peak can come or go. No larger cell was tried, and no second code has repeated a spectrum.", "lab_check": "Six measured peaks of crystalline β-Ga₂O₃, In₂O₃ and Mg(OH)₂ were compared with our nearest ones. On the scale that we had fixed beforehand, from the highest peaks of ZnO and MgO, r²SCAN's with a whole hole were 1.0 eV off on average, or 30% of the peaks' spacing, which misses our bar of 15%. That matched different peaks of MgO, so after seeing the spectra we set the scale here on ZnO alone. On it the miss is 0.5 eV (15%) with a whole hole in either functional, which is no fresh test. Half a hole does as well on the oxides, but gives no separate first peak in the hydroxide. The heights weren't checked, and we found no measured spectrum of a film like these or of a defect.", "series": "O K edges: added H atoms in amorphous In–Zn oxide (In:Zn = 1:1)", "cell": {"name": "cell 6, site 82", "atoms_with_no_defect": "In36 Zn36 O90", "side_Å": 12.78, "film's_density_g/cm³": 6.32}, "charge": "+1", "hydrogen_is": "a hydroxyl", "atoms_within_4_Å_of_the_defect_or_described_below,_by_their_numbers_in_this_cell,_xyz_in_Å": "H 162: 0.00 0.00 0.00; O 161: -0.29 -0.17 -0.95; O 113: 0.41 0.55 1.37; In 2: 1.42 -0.58 -2.04; Zn 36: 1.86 1.58 0.75; In 4: -1.21 1.84 1.38; In 1: -2.25 -1.31 -0.57; O 144: -2.76 0.40 0.72; O 82: -1.11 -2.63 0.59; O 111: -1.39 2.58 -0.64; O 136: 2.89 -1.26 -0.47; In 6: -1.40 1.39 -2.52; O 115: 1.52 3.00 -0.44; In 15: 0.36 -0.11 3.41; O 123: -2.64 -0.31 -2.45; In 28: -0.08 -3.54 -1.03; O 129: -0.13 -0.07 -3.68; O 145: 1.37 -2.62 -2.30; O 83: -1.62 -0.89 3.36; O 93: 0.98 -2.21 3.13; O 101: -1.74 -2.87 -2.15", "about_this_form": ["A wider search in r²SCAN has since found a lower form at this site and charge."], "O": "atom 161", "is": "a hydroxyl's O", "neighbours_(and_how_many_O_each_metal_has)": "In at 2.07 Å (5 O), In at 2.30 Å (6 O), In at 2.47 Å (6 O); H at 1.010 Å", "from_the_defect_Å": 1.01, "in_the_perfect_film": "In at 2.03 Å (4 O), In at 2.23 Å (5 O), In at 2.30 Å (6 O), In at 2.32 Å (6 O)", "moved_from_there_Å": 0.37, "initial-state_shift_in_r²SCAN_eV": 0.66, "of_which_the_change_from_the_perfect_film_eV": 0.68, "absorption_in_the_perfect_film": {"cross-section_in_Mb_at_every_0.5_eV_from_528_eV": {"r²SCAN, whole hole": "0.00 0.00 0.00 0.02 0.10 0.26 0.42 0.50 0.51 0.56 0.65 0.65 0.68 0.69 0.63 0.62 0.63 0.65 0.73 0.77 0.70 0.62 0.55 0.51 0.56 0.59 0.54 0.49 0.42 0.36 0.33 0.33 0.36 0.37 0.35 0.32 0.33 0.36 0.38 0.39 0.39", "r²SCAN, half a hole": "0.00 0.00 0.01 0.04 0.12 0.27 0.46 0.58 0.66 0.74 0.69 0.66 0.75 0.75 0.71 0.70 0.71 0.78 0.86 0.88 0.85 0.77 0.68 0.69 0.71 0.69 0.67 0.59 0.49 0.43 0.40 0.42 0.44 0.42 0.36 0.36 0.38 0.40 0.42 0.42 0.43", "LAK, whole hole": "0.00 0.00 0.00 0.03 0.14 0.31 0.42 0.46 0.47 0.53 0.62 0.61 0.65 0.70 0.65 0.62 0.61 0.64 0.70 0.72 0.65 0.58 0.52 0.49 0.54 0.56 0.52 0.48 0.42 0.35 0.33 0.33 0.35 0.36 0.34 0.31 0.33 0.36 0.38 0.39 0.39"}, "peaks_in_eV_(and_Mb)": {"r²SCAN, whole hole": "534.3 (0.70), 537.4 (0.77), 540.4 (0.59), 544.4 (0.37)", "r²SCAN, half a hole": "532.5 (0.74), 534.2 (0.77), 537.4 (0.88), 539.9 (0.71), 544.0 (0.44)", "LAK, whole hole": "534.4 (0.70), 537.3 (0.73), 540.4 (0.57), 544.3 (0.36)"}, "edge_eV": {"r²SCAN, whole hole": 530.47, "r²SCAN, half a hole": 530.44, "LAK, whole hole": 530.31}, "mean_energy_eV": {"r²SCAN, whole hole": 538.29, "r²SCAN, half a hole": 538.31, "LAK, whole hole": 538.29}}, "absorption_with_the_defect": {"cross-section_in_Mb_at_every_0.5_eV_from_528_eV": {"r²SCAN, whole hole": "0.00 0.00 0.00 0.00 0.00 0.00 0.01 0.05 0.14 0.27 0.38 0.41 0.44 0.54 0.68 0.79 0.70 0.58 0.54 0.59 0.77 0.91 0.98 1.10 1.13 0.95 0.84 0.89 0.82 0.67 0.56 0.46 0.41 0.39 0.40 0.37 0.34 0.33 0.31 0.32 0.34", "r²SCAN, half a hole": "0.00 0.00 0.00 0.00 0.00 0.00 0.02 0.07 0.18 0.31 0.39 0.42 0.47 0.58 0.75 0.84 0.71 0.57 0.51 0.55 0.62 0.67 0.73 0.83 0.91 0.90 1.01 1.20 1.27 1.16 0.95 0.73 0.60 0.58 0.54 0.47 0.43 0.39 0.38 0.40 0.41", "LAK, whole hole": "0.00 0.00 0.00 0.00 0.00 0.00 0.01 0.05 0.14 0.26 0.35 0.38 0.40 0.50 0.65 0.81 0.77 0.61 0.55 0.59 0.76 0.89 0.93 1.03 1.10 0.95 0.80 0.82 0.80 0.68 0.57 0.48 0.42 0.40 0.40 0.37 0.34 0.33 0.31 0.30 0.32"}, "peaks_in_eV_(and_Mb)": {"r²SCAN, whole hole": "535.5 (0.79), 539.8 (1.15), 541.5 (0.89)", "r²SCAN, half a hole": "535.4 (0.84), 541.9 (1.27)", "LAK, whole hole": "535.6 (0.82), 539.9 (1.10), 541.7 (0.83)"}, "edge_eV": {"r²SCAN, whole hole": 532.41, "r²SCAN, half a hole": 532.27, "LAK, whole hole": 532.46}, "mean_energy_eV": {"r²SCAN, whole hole": 539.64, "r²SCAN, half a hole": 540.11, "LAK, whole hole": 539.66}}, "change_from_the_perfect_film_eV": {"edge": {"r²SCAN, whole hole": 1.94, "r²SCAN, half a hole": 1.83, "LAK, whole hole": 2.15}, "mean energy": {"r²SCAN, whole hole": 1.34, "r²SCAN, half a hole": 1.8, "LAK, whole hole": 1.37}}, "run_times": ["r²SCAN ground state, with core levels and field gradients, in VASP, 2 runs (162 to 163 atoms): 517 to 600 s each on 16 vCPUs (Intel Xeon).", "r²SCAN single point with a core hole, and its absorption at that density, in VASP, 2 runs (162 to 163 atoms): 1,519 to 2,201 s each on 16 vCPUs (AMD EPYC).", "r²SCAN single point with half a core hole, and its absorption at that density, in VASP, 2 runs (162 to 163 atoms): 1,593 to 1,924 s each on 16 vCPUs (AMD EPYC, Intel Xeon).", "LAK single point with a core hole, and its absorption at that density, in VASP, 2 runs (162 to 163 atoms): 1,960 to 2,475 s each on 16 vCPUs (AMD EPYC).", "LAK ground state, with core levels and field gradients, in VASP, 2 runs (162 to 163 atoms): 810 to 913 s each on 16 vCPUs (AMD EPYC, Intel Xeon)."]}